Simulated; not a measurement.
{"formula": "C7H12Cl3NO4", "space_group": "P-1", "property": "orbital make-up of the electronic states", "method": {"name": "r²SCAN+rVV10, with Löwdin's projections of the states", "program": "our DFT code", "known_error": "In our tests on 61 crystals, our DFT code and VASP agreed within 0.05 eV on a centre and 1 point on a share nine times in ten, but another choice of orbitals often changes a share by 10 to 60% of itself, and typically moves a centre by 0.1 eV, or by 0.3 for an early metal's d and 0.7 for a metal's p."}, "notes": ["Our DFT code projects the states on free atoms' orbitals, made orthogonal by Löwdin's method, and our own script averages over energy, so counts and shares are approximate.", "A shell's centre is the mean energy of the middle 80% of its filled states, over all its element's atoms, and its marks are the means around their 10% and 90% points. Its count includes its share of the bonds, so a formally empty shell has one too.", "What a shell has below the lowest energy that is counted, as in the 2s bands of N, O and F, is left out, so its count can be short.", "Energies are from the valence-band top, and states are counted down to −12 eV. A shell may have gaps between its marks, so its centre is a mean and needn't be a level. Weight in a distant band can pull a mark far out, and the centre too.", "The shares of the highest filled and the lowest empty state are means over any states that are degenerate with them. Those within 0.3 eV can differ, since a flatter band nearby can outweigh that state.", "The remaining notes are on the crystal's structure and ground state.", "In a crystal of molecules, the gap in r²SCAN+rVV10 was typically 35 to 45% narrower than by G₀W₀ in our tests."], "caution": "Some of these results are doubtful; see the notes after them.", "structure": {"cell": {"a": 7.154, "b": 8.281, "c": 10.054, "alpha": 108.04, "beta": 97.07, "gamma": 95.13}, "sites": [["C", "2i", 0.016, 0.2039, 0.3299], ["C", "2i", 0.0762, 0.7833, 0.539], ["C", "2i", 0.111, 0.042, 0.2849], ["C", "2i", 0.1274, 0.7828, 0.7928], ["C", "2i", 0.2664, 0.9456, 0.8619], ["C", "2i", 0.3127, 0.654, 0.1566], ["C", "2i", 0.4885, 0.6123, 0.2446], ["H", "2i", 0.0323, 0.2234, 0.5496], ["H", "2i", 0.0071, 0.9266, 0.256], ["H", "2i", 0.0504, 0.3723, 0.1298], ["H", "2i", 0.0601, 0.1625, 0.0574], ["H", "2i", 0.1242, 0.316, 0.356], ["H", "2i", 0.1322, 0.7544, 0.9903], ["H", "2i", 0.1475, 0.669, 0.5082], ["H", "2i", 0.186, 0.035, 0.1956], ["H", "2i", 0.1815, 0.8945, 0.5568], ["H", "2i", 0.2147, 0.0374, 0.3721], ["H", "2i", 0.2067, 0.6761, 0.7534], ["H", "2i", 0.4891, 0.0727, 0.8369], ["O", "2i", 0.1548, 0.5778, 0.1526], ["O", "2i", 0.2474, 0.0522, 0.9729], ["O", "2i", 0.3497, 0.7679, 0.1017], ["O", "2i", 0.4027, 0.9601, 0.7892], ["N", "2i", 0.0293, 0.7487, 0.9053], ["Cl", "2i", 0.302, 0.376, 0.8328], ["Cl", "2i", 0.4461, 0.4072, 0.263], ["Cl", "2i", 0.4774, 0.227, 0.5844]], "relaxed_in": "r²SCAN+rVV10", "starting_structure": "a measured one from the Crystallography Open Database"}, "values": {"filled_shells": {"C 2p": {"electrons_per_atom": 2.6, "centre_eV": -4.3, "lower_mark_eV": -8.4, "upper_mark_eV": -1.6}, "H 1s": {"electrons_per_atom": 0.6, "centre_eV": -4.89, "lower_mark_eV": -10.0, "upper_mark_eV": -1.7}, "O 2p": {"electrons_per_atom": 4.7, "centre_eV": -2.92, "lower_mark_eV": -7.2, "upper_mark_eV": -0.2}, "N 2p": {"electrons_per_atom": 3.9, "centre_eV": -6.61, "lower_mark_eV": -8.6, "upper_mark_eV": -3.5}, "Cl 3p": {"electrons_per_atom": 5.0, "centre_eV": -2.35, "lower_mark_eV": -6.2, "upper_mark_eV": -0.8}}, "shares_within_0.3_eV_of_the_valence_band_top_percent": {"O 2p": 74, "Cl 3p": 15, "C 2p": 7, "H 1s": 1, "N 2p": 1, "the rest": 3}, "shares_within_0.3_eV_of_the_conduction_band_bottom_percent": {"Cl 3p": 39, "C 2p": 20, "O 2p": 5, "H 1s": 2, "the rest": 35}, "shares_of_the_highest_filled_state_percent": {"O 2p": 80, "Cl 3p": 12, "C 2p": 4, "N 2p": 2, "H 1s": 1, "the rest": 2}, "shares_of_the_lowest_empty_state_percent": {"Cl 3p": 42, "C 2p": 15, "O 2p": 2, "H 1s": 1, "the rest": 40}}, "ground_state": {"method": "r²SCAN+rVV10", "program": "our DFT code", "energy_above_hull_meV_per_atom": 210, "magnetic_order": "none"}, "notes_on_the_results": {"notes": ["The rest of the states lies in shells that aren't named, such as most elements' outer s, or in no orbital, as between the atoms. At the lowest empty state it is so large that the named shells are a poor description.", "The remaining notes are on the crystal's structure and ground state.", "Its volume ends 6% smaller than in the measured structure from which it began. The calculation leaves out thermal and zero-point expansion."]}, "run_times": {"this_property": ["Our DFT code, r²SCAN+rVV10 single point with density of states (54 atoms, 48 k-points, 336-point k-mesh for the density of states): 2.3 min on 16 vCPUs (Intel Xeon)."]}}